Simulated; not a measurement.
{"formula": "MgCoMn3O8", "space_group": "Cm", "property": "effective masses", "method": {"name": "r²SCAN+U without spin–orbit coupling or phonons, as the bare bands' conductivity masses, averaged over each edge's carriers at 300 K", "program": "The DFT code and BoltzTraP2 26.3.1", "known_error": "We have no test on magnets, whose masses depend strongly on the functional and the U."}, "notes": ["A carrier's mass is the harmonic mean over directions.", "The distance to the next band is the least at one k-point, among the states within 0.1 eV of the edge.", "A density-of-states mass is that of one band with both spins which would hold as many carriers.", "The moments are held in their order, which a real crystal may have lost at 300 K. Another order, even of nearly the same energy, can halve or double a heavy mass.", "These masses can depend strongly on the U, and with the same U two codes differed by a quarter in one of our tests. Real carriers in such a crystal may hop as small polarons, which are left out.", "Coordinates of k are in the reciprocal axes of the conventional cell.", "The remaining notes are on the crystal's structure and ground state.", "In our tests on oxides, the gap in r²SCAN with a U missed measured ones by 0.5 eV on average, and was about as often too wide as too narrow.", "r²SCAN+U can choose the wrong magnetic order, or give one to a crystal that really has none."], "caution": "Some of these results are doubtful; see the notes after them.", "structure": {"cell": {"a": 10.368, "b": 5.759, "c": 5.913, "beta": 127.12}, "sites": [["Mg", "2a", 0, 0, 0], ["Co", "2a", 0.3801, 0, 0.6233], ["Mn", "2a", 0.3798, 0, 0.1301], ["Mn", "4b", 0.1254, 0.2547, 0.6204], ["O", "2a", 0.1402, 0, 0.8617], ["O", "2a", 0.1315, 0, 0.4132], ["O", "2a", 0.6261, 0, 0.8254], ["O", "2a", 0.6108, 0, 0.3874], ["O", "4b", 0.3592, 0.2288, 0.8691], ["O", "4b", 0.4007, 0.2262, 0.3754]], "relaxed_in": "r²SCAN+U (U = 2.3 eV on Co and 1.7 eV on Mn)", "starting_structure": "a calculated one from the Materials Project"}, "values": {"electron_mass_mₑ": 1.4, "electron_masses_by_direction_mₑ": {"at 20° from the normal to the bc plane": 1.0, "along b": 1.3, "at 20° from c": 2.2}, "electron_density_of_states_mass_mₑ": 0.92, "effective_density_of_conduction_states_at_300_K_per_cm3": 2.2e+19, "conduction_bottom_at": "zone-boundary point k = (1, 0, 0)", "distance_to_the_next_conduction_band_of_its_spin_eV": 0.09, "distance_to_the_conduction_bottom_of_the_other_spin_eV": 0.74, "hole_mass_mₑ": 1.7, "hole_masses_by_direction_mₑ": {"at 16° from a": 1.1, "along b": 2.3, "at 16° from the normal to the ab plane": 2.4}, "hole_density_of_states_mass_mₑ": 2.1, "effective_density_of_valence_states_at_300_K_per_cm3": 7.9e+19, "valence_top_at": "zone-boundary point k = (0.5, 0.5, −0.5)", "distance_to_the_next_valence_band_of_its_spin_eV": 0.81, "distance_to_the_valence_top_of_the_other_spin_eV": 0.24}, "ground_state": {"method": "r²SCAN+U", "program": "dft", "energy_above_hull_meV_per_atom": 70, "magnetic_order": "ferrimagnetic"}, "notes_on_the_results": {"notes": ["HSE06 puts the valence top in the other spin, so the holes' masses may differ from these.", "The gap of these bands, 0.85 eV, is well under HSE06's, 1.86, but HSE06 can overstate the gaps of such compounds, so either may be the nearer.", "The remaining notes are on the crystal's structure and ground state.", "The crystal's structure is within 0.1 Å of space group R3m."]}, "run_times": {"this_property": ["r²SCAN+U single point with band energies, 5 runs (13 atoms, 294 k-points, spin-polarised): from 49 s (bands at 320 k-points) to 2.9 min (bands at 261 k-points) on 16 vCPUs (Intel Xeon), summing to 7.0 min.", "BoltzTraP2, band interpolation and Boltzmann transport (13 atoms, 6 bands, 604 irreducible k-points): 20 s on 4 vCPUs (AMD EPYC).", "Together these used 1.9 vCPU-hours."]}}